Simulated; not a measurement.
{"formula": "UFe2Si2", "space_group": "I4/mmm", "property": "surface energy and work function", "of": {"face": "(1 0 1)", "termination": "half a plane of U, with Fe at 0.92 Å beneath it as cut"}, "method": {"name": "r²SCAN on a slab", "program": "dft", "known_error": "In our r²SCAN tests on four faces of Fe and Ni, work functions were 0.25 to 1.0 eV too low, and Fe's mean surface energy matched measurement; other magnets' are untested."}, "notes": ["The slab was started in the crystal's magnetic order, and no other was tried at the face.", "Its f electrons can settle in other orbitals than the crystal's, which isn't checked directly. In our tests that moved a metal's surface energy by about 0.1 J/m², and made an oxide's far too high.", "The surface stress is rough: in our test on one face of a metal, it went from 0.8 to 1.9 N/m with the mesh and the thickness.", "The moments are sizes, for each element's outermost atoms, however deep those lie. Each is within a sphere whose radius is about 0.4 of its atom's shortest bond, so a change in that bond at the face changes the value by that alone.", "The cut leaves half of one plane on each side, and a face that ends in a whole plane can have very different values.", "The cut breaks 18.8 U–Fe (3.18 Å), 18.8 U–Si (3.04 Å), 9.4 Fe–Fe (2.80 Å) and 9.4 Fe–Si (2.38 Å) bonds per nm², for the two new faces together.", "The slab is bare and stoichiometric. A learned potential (PET-OMat) chose its cut and starting positions, from which r²SCAN relaxed it, with its middle held. A reconstruction may have been missed, and no other thickness was tried.", "The values leave out spin–orbit coupling.", "The remaining notes are on the crystal's structure and ground state.", "A partly filled 5f shell has several states in r²SCAN, and a calculation can end in one that is up to 0.1 eV per atom above the lowest, with another gap and another ranking of the magnetic orders. In our tests, r²SCAN's volumes for metals with moments on uranium ran from 4% too small to 7% too large.", "DFT can miss strong correlation in the 5f bands of uranium, so the real states at the Fermi level may be quite different.", "r²SCAN can give a metal moments that are too large, or that the real one lacks, and can choose the wrong order."], "caution": "The crystal's structure or ground state is in some doubt; see the notes after the results.", "values": {"surface_energy_J_per_m2": 1.98, "work_function_eV": 3.21, "tensile_surface_stress_averaged_over_directions_N_per_m": -0.4, "outer_atoms_move_out_from_slab_middle_A": {"U": -0.27}, "moment_within_spheres_of_topmost_atoms_μB": {"U": 2.48, "Fe": {"least": 2.13, "greatest": 2.48}}, "their_moment_within_spheres_in_the_crystal_μB": {"U": 2.26, "Fe": 2.53}}, "structure": {"cell": {"a": 3.963, "c": 9.95}, "sites": [["U", "2a", 0, 0, 0], ["Fe", "4d", 0, 0.5, 0.25], ["Si", "4e", 0, 0, 0.3818]], "relaxed_in": "r²SCAN", "starting_structure": "a calculated one from the Materials Project", "slab": {"atoms": 30, "thickness_A": 11.0, "surface_cell": {"a": 3.96, "b": 10.71, "gamma": 90.0}}}, "ground_state": {"method": "r²SCAN", "program": "dft", "energy_above_hull_meV_per_atom": 0, "magnetic_order": "ferrimagnetic"}, "notes_on_the_results": {"notes": ["Another cut of this face gives 1.97 J/m², as the mean of its two sides.", "The remaining notes are on the crystal's structure and ground state.", "The ground state's moments on uranium are the spins alone, without the orbital moments that spin–orbit coupling brings. The real moments on uranium, and their order, may be quite different, and in many such metals they vanish."]}, "run_times": {"this_property": ["The learned potential PET-OMat, first guess at the structure, which DFT may not use (5 atoms): 8 s on 4 vCPUs (AMD EPYC).", "The learned potential PET-OMat, screening and relaxations of candidate slabs, 3 runs (at most 96 atoms): from 28 s (1 face) to 5.7 min (13 faces) on 16 vCPUs, summing to 6.6 min.", "r²SCAN relaxation in a fixed cell, 5 runs (spin-polarised, cell with vacuum): from 39 s (15 atoms, 100 k-points, 6 steps) to 3.5 min (25 atoms, 50 k-points, 11 steps) on 16 vCPUs (AMD EPYC), summing to 13 min.", "r²SCAN single point, 9 runs (spin-polarised): from 12 s (5 atoms, 14×14×14 k-mesh) to 3.9 min (30 atoms, 98 k-points, cell with vacuum) on 16 vCPUs (AMD EPYC), summing to 13 min.", "r²SCAN single point (5 atoms, 2,548 k-points, spin-polarised): 2.6 min on 4 vCPUs (AMD EPYC).", "Together these used 8.8 vCPU-hours.", "These runs were for 5 cuts of its faces together."]}}